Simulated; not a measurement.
{"formula": "Nd3FeGaSe7", "space_group": "P6_3", "property": "a calculation that gave no result", "of": {"calculation": "a slab", "settings": {"faces": 3, "most_electrons": 3000, "hybrid_electrons": 1200, "states": true, "thickness": 12, "hybrid": true}, "face": "(0 0 0 1)", "cut": "2 of 2"}, "method": {"name": "a slab, for the crystal as relaxed in r²SCAN", "program": "our DFT code"}, "notes": ["The remaining notes are on the crystal's structure and ground state.", "Nd is calculated as trivalent, with its 4f electrons held in the core, so their moment and levels are left out. Its PAW file is pslibrary's, regenerated with an added f projector that was set by agreement with VASP.", "r²SCAN can choose the wrong magnetic order, or give one to a crystal that really has none."], "caution": "The crystal's structure or ground state is in some doubt; see the notes after the results.", "structure": {"cell": {"a": 10.313, "c": 6.507}, "sites": [["Nd", "6c", 0.158, 0.3762, 0], ["Fe", "2a", 0, 0, 0.319], ["Ga", "2b", "1/3", "2/3", 0.4186], ["Se", "2b", "1/3", "2/3", 0.7847], ["Se", "6c", 0.088, 0.5654, 0.2718], ["Se", "6c", 0.1019, 0.2365, 0.5787]], "relaxed_in": "r²SCAN", "starting_structure": "a measured one from the Crystallography Open Database"}, "ground_state": {"method": "r²SCAN", "program": "our DFT code", "energy_above_hull_meV_per_atom": 4, "magnetic_order_without_4f_moments": "antiferromagnetic", "kind_of_order_is_decided_in_this_method": false}, "notes_on_the_results": {"notes": ["The slab of (0 0 0 1) gave no values. A run needed more time or memory than it was given.", "The remaining notes are on the crystal's structure and ground state.", "The magnetic order is undecided, since the states that were compared may fill their orbitals differently.", "A distortion to a lower symmetry strains the crystal by up to 0.5% and shifts atoms by up to 0.04 Å, which is averaged out in the structure that is given.", "Without a U, the gap in r²SCAN of a compound with moments on an open d shell can be several times too narrow."]}, "run_times": {"this_calculation": ["The learned potential PET-OMat, first guess at the structure, which DFT may not use (48 atoms): 11 s on 4 vCPUs (AMD EPYC).", "The learned potential PET-OMat, screening and relaxations of candidate slabs, 4 runs (at most 96 atoms): from 2.3 min (1 face) to 6.2 min (8 faces) on 16 vCPUs (AMD EPYC), summing to 14 min.", "Our DFT code, r²SCAN single point, 15 runs (spin-polarised): from 70 s (48 atoms, 3 k-points, cell with vacuum) to 33 min (144 atoms, 6 k-points, cell with vacuum) on 16 vCPUs, summing to 2.6 h.", "Our DFT code, r²SCAN single point, 2 runs (spin-polarised): 37 min (48 atoms, 195 k-points) and 46 min (144 atoms, 15 k-points, cell with vacuum) on 32 vCPUs (Intel Xeon).", "Our DFT code, r²SCAN single point, out of memory, 2 runs (144 atoms, 24 k-points, spin-polarised, cell with vacuum): 16 to 31 s each on 16 vCPUs (Intel Xeon).", "Our DFT code, r²SCAN relaxation in a fixed cell, 4 runs (spin-polarised, cell with vacuum): from 5.4 min (48 atoms, 12 k-points, 6 steps) to 15 min (96 atoms, 8 k-points, 5 steps) on 16 vCPUs, summing to 44 min.", "Our DFT code, r²SCAN relaxation in a fixed cell (96 atoms, 12 k-points, spin-polarised, cell with vacuum, 7 steps): 15 min on 32 vCPUs (Intel Xeon).", "Our DFT code, r²SCAN single point with band energies, 4 runs (spin-polarised): from 52 s (24 atoms, 12 k-points, bands at 1 k-point) to 38 min (96 atoms, 15 k-points, bands at 17 k-points, cell with vacuum) on 16 vCPUs (Intel Xeon), summing to 74 min.", "Our DFT code, HSE06 single point with band energies, 2 runs (24 atoms, 12 k-points, spin-polarised): 17 min (bands at 1 k-point) and 22 min (bands at 2 k-points) on 32 vCPUs (Intel Xeon).", "Our DFT code, HSE06 single point, with its SCF unconverged, 2 runs (48 atoms, 6 k-points, spin-polarised, cell with vacuum): 32 to 63 min each on 32 vCPUs (Intel Xeon).", "Our DFT code, HSE06 single point (48 atoms, 3 k-points, spin-polarised, cell with vacuum): 2.5 h on 32 vCPUs (Intel Xeon).", "Together these used 282 vCPU-hours."]}}